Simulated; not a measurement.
{"formula": "As2Te3", "space_group": "C2/m", "property": "core-level binding energy in X-ray photoemission", "of": {"line": "As 3d5/2"}, "method": {"name": "HSE06 without the valence electrons' spin–orbit coupling, with a core electron taken out of one atom in a supercell of 50 atoms, and the valence electrons relaxed (ΔSCF)", "program": "dft", "known_error": "In our tests without moments, this calculation in HSE06 put 15 measured lines of elements past Ti too low by 0.4 to 2.8 eV, so only differences between one element's crystals should be set against measurements."}, "notes": ["The hole leaves the supercell charged. The DFT code adds 0.06 eV for its periodic images, with the electrons' permittivity of 17.4 to 39.7 that it gives in r²SCAN.", "Counted from the valence band's top, an energy tells as much of that top as of the atom's charge, and a spectrum that is counted from the Fermi level would lie higher.", "If the valence band's top is mainly of the p states of Te, spin–orbit coupling would raise it, and the energy with it, by tenths of an eV.", "The sites of As are numbered as the structure lists them, and a value without a site is the mean over its atoms.", "The energies are the calculation's own, with no measured line to set their scale. In the supercell, the DFT code's search for a lower state of the electrons was off. Satellites, vibrations and surfaces are left out.", "The remaining notes are on the crystal's structure and ground state.", "Without spin–orbit coupling, a narrow gap in r²SCAN+rVV10 of a compound of Sb, Te, Hg or Tl can be too wide as well as too narrow.", "With spin–orbit coupling a gap in r²SCAN+rVV10 is usually too narrow, so it needn't be nearer the real one than the gap without."], "structure": {"cell": {"a": 14.624, "b": 4.022, "c": 9.994, "beta": 94.77}, "sites": [["As", "4i", 0.1179, 0, 0.4386], ["As", "4i", 0.295, 0, 0.8586], ["Te", "4i", 0.1284, 0, 0.9681], ["Te", "4i", 0.2787, 0, 0.336], ["Te", "4i", 0.465, 0, 0.712]], "relaxed_in": "r²SCAN+rVV10", "starting_structure": "a measured one from the Crystallography Open Database"}, "values": {"binding_energy_from_the_valence_band_top_eV": 41.11, "binding_energy_from_the_valence_band_top_by_site_eV": {"As1": 41.09, "As2": 41.13}, "counted_from": "the valence band's top"}, "ground_state": {"method": "r²SCAN+rVV10", "program": "dft", "energy_above_hull_meV_per_atom": 0, "magnetic_order": "none"}, "notes_on_the_results": {"notes": ["The same calculation in plain r²SCAN gives a mean of 42.00 eV. Part of that difference is the core's own, and alike in all of the element's crystals."]}, "run_times": {"this_property": ["HSE06 single point (10 atoms, 30 k-points): 20 s on 16 vCPUs (AMD EPYC).", "r²SCAN DFPT permittivity and Born charges with their ground state (10 atoms, 120 k-points, 450-point k-mesh for the density and further k-points of its own for the field's response): 2.4 min on 16 vCPUs (AMD EPYC).", "pydefect, image-charge correction: 2 s on 4 vCPUs (Intel Xeon).", "HSE06 ΔSCF core-level binding energy from a ground state and a spin-polarised core-hole run, 2 runs (50 atoms, 6 k-points): 68 to 74 min each on 32 vCPUs (Intel Xeon).", "r²SCAN+rVV10 single point (10 atoms, 30 k-points): 9 s on 4 vCPUs (AMD EPYC).", "r²SCAN single point (10 atoms, 30 k-points): 10 s on 4 vCPUs (AMD EPYC).", "r²SCAN ΔSCF core-level binding energy from a ground state and a spin-polarised core-hole run, 2 runs (50 atoms, 6 k-points): 2.6 to 3.4 min each on 16 vCPUs (AMD EPYC).", "Together these used 78 vCPU-hours."]}}